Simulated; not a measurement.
{"formula": "Tl2PbNpCl8", "space_group": "P2/m", "property": "Bader charges", "method": {"name": "r²SCAN+U (U = 1 eV on Np), with Bader's analysis of the density", "program": "our DFT code", "known_error": "In our tests on over 100 crystals, our DFT code's and VASP's mean charges of an element differed by 0.01 e in the median, and by about 0.3 e at most, in perchlorates, where our DFT code's match a calculation with all the electrons."}, "notes": ["Sites are numbered by element in the order of the structure's list, and are given only where an element's atoms differ by 0.05 e or more.", "A Bader charge is not an oxidation state: in a salt it's usually smaller, and in an alloy it also counts how the atoms share the space.", "Our own script averages the atoms' charges, and gives any maximum of the density on a bond between two like atoms of a non-metal or metalloid to those atoms.", "The values leave out spin–orbit coupling.", "The remaining notes are on the crystal's structure and ground state.", "The ground state's moments on neptunium are the spins alone, without the orbital moments that spin–orbit coupling brings. The real moments on neptunium, and their order, may be quite different, or they may vanish.", "r²SCAN+U can choose the wrong magnetic order, or give one to a crystal that really has none."], "caution": "The crystal's structure or ground state is in some doubt; see the notes after the results.", "structure": {"cell": {"a": 7.26, "b": 8.675, "c": 6.672, "beta": 93.44}, "sites": [["Tl", "2i", 0, 0.2486, 0], ["Pb", "1g", 0.5, 0, 0.5], ["Np", "1h", 0.5, 0.5, 0.5], ["Cl", "2m", 0.2588, 0, 0.1523], ["Cl", "2n", 0.3099, 0.5, 0.1633], ["Cl", "4o", 0.2884, 0.275, 0.6274]], "relaxed_in": "r²SCAN+U (U = 1 eV on Np)", "starting_structure": "a calculated one from the Alexandria database"}, "values": {"mean_charges_e": {"Tl": 0.78, "Pb": 1.37, "Np": 2.36, "Cl": -0.66}, "charges_of_unlike_sites_e": {"Cl1": -0.7, "Cl2": -0.63, "Cl3": -0.66}, "mean_basin_volumes_Å3": {"Tl": 33.7, "Pb": 25.8, "Np": 18.5, "Cl": 34.9}}, "ground_state": {"method": "r²SCAN+U", "program": "our DFT code", "energy_above_hull_meV_per_atom": 62, "magnetic_order": "ferromagnetic", "kind_of_order_is_decided_in_this_method": false}, "notes_on_the_results": {"notes": ["The basins leave out 7% of the cell, where the density is under 0.001 electrons per bohr³.", "The remaining notes are on the crystal's structure and ground state.", "The magnetic order is undecided, since the lowest states are too close to rank with confidence.", "The gap depends on the order: in r²SCAN+U and on the same k-points, another state, with opposed spins and no net moment, has a gap that is 0.06 eV wider."]}, "run_times": {"this_property": ["Our DFT code, r²SCAN+U single point with Bader charges (12 atoms, 96 k-points, spin-polarised): 48 s on 16 vCPUs (Intel Xeon)."]}}